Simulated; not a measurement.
{"fragment": "O2", "formula": "O2", "face": "tetragonal MoSi₂(110)", "about": "Part of a network of reactions for the thermal atomic layer deposition of MoSi2 on itself. The slab was cut from the crystal at rev-vdW-DF2's lattice (a = 3.215, c = 7.867 Å), and is 6.8 Å thick, with its lowest 50% of atoms held and Mo and Si outermost. In rev-vdW-DF2 its surface energy is 8% above that of the lowest face that was tried, (112), at chemical potentials midway between those of the film's equilibria with its two neighbouring solids. In rev-vdW-DF2's tests of this slab with Cl, CO and an adatom, a finer k-mesh than the energies' moved an energy of adsorption by up to 0.005 eV (0.2%), a wider cell (where the site was the same) by 0.007 eV (0.3%), and more held layers by 0.04 eV (2.1%), where the percentages are of those energies' mean size. The film is taken to be this form of the crystal, though it may grow in another, or be amorphous.", "method": "Plane-wave PAW DFT. rev-vdW-DF2 made the structures and vibrations, from starts that learned potentials proposed, and r²SCAN+rVV10, optB88-vdW and RPBE are single points on those structures. optB88-vdW is close kin to rev-vdW-DF2, so their agreement shows little, and RPBE has no dispersion, so it binds large fragments too weakly. A star marks what is adsorbed. Each fragment is alone in its cell on a clean face, where a film that grows is crowded and rough. Energies are electronic, with no zero-point energy unless they say so. The slab is Mo28Si56, with its lowest 42 atoms held, in a cell of 1.25 nm² by 22.5 Å, with a dipole correction. Its k-mesh is 2×2 shifted for structures and 3×3 for energies, which are extrapolated from a Gaussian smearing of 0.2 eV. Each energy had a search for lower electronic states. rev-vdW-DF2's also tested for a magnet, and the other methods have spin only where it found one. Free molecules and solids were relaxed in rev-vdW-DF2 too, in cells and meshes of their own, and each method has one cutoff for them and the slab. Atoms count as bonded within 1.22 times the sum of their covalent radii plus 0.1 Å, and hollows of different stacking aren't told apart. Wavenumbers are with the slab held still, so by the reduced mass the stretch of a bond to one of its atoms is too low, by up to about half where that atom is much the lighter.", "search": "The learned potential PET-MAD relaxed 40 starts, which were made by bringing the free molecule down onto the face, and as that could put its centre on the slab, 24 more that were docked. It then tried 16 changes to the lowest. Another learned potential relaxed 48 more starts. DFT relaxed 4 of the proposed structures.", "known_errors": ["Against 9 binding energies of H, O and small molecules on Ru, Rh and Ir, derived from measurements, the mean absolute error was 0.33 eV (29% of the mean size) in rev-vdW-DF2, 0.49 (43%) in r²SCAN+rVV10, 0.33 (29%) in optB88-vdW and 0.29 (25%) in RPBE. In rev-vdW-DF2, all of them were too strong. RPBE's error is mostly that of NH₃ and two alkanes, which it binds too weakly or not at all. In rev-vdW-DF2, 7 differences between them of over 0.2 eV (0.61 on average) were 25% off, and 100% had the right sign. So rev-vdW-DF2 missed our pass mark (0.2 eV and 25%, with differences under 50% off and 85% right in sign). Trends between faces are barely tested. No measured case had a halogen, a precursor or a large ligand, or was on Mo or a compound.", "A random 75 early fragments were searched again, about three times as hard and from another seed. In rev-vdW-DF2 that found a state over 0.1 eV lower (3% of a mean formation energy) in 6 of them, by at most 0.8 eV. The larger ones among them had had about 50 to 65 starts on PET-MAD, where later ones have 112."], "first_starts_that_became_something_else_on_PET-MAD": {"2 O*": 31}, "adsorption_energy_eV": {"reaction": "O2(g) → O2*", "unpaired_electrons_in_the_gas": 2, "rev-vdW-DF2": -2.8, "r²SCAN+rVV10": -2.7, "optB88-vdW": -2.87, "RPBE": -2.09, "range": "0.78 eV, 30% of their mean size (0.17 eV without RPBE)", "signs": "agree"}, "formation_energy_eV": {"reaction": "2 H2O(g) → O2* + 2 H2(g)", "rev-vdW-DF2": 2.05, "r²SCAN+rVV10": 2.27, "optB88-vdW": 1.9, "RPBE": 2.63, "range": "0.73 eV, 33% of their mean size (0.37 eV without RPBE)", "signs": "agree"}, "desorption": {"about": "Whole, by detailed balance with an ideal gas, assuming that every collision sticks with no barrier, on 15 sites a nm². It may react sooner. The adsorbate's atoms vibrate harmonically on a rigid slab, with imaginary modes and those under 50 cm⁻¹ raised to that, which understates the entropy of what is loosely bound.", "°C": [200, 300, 400], "rev-vdW-DF2_zero_point_change_on_adsorbing_eV": 0.05, "free_energy_of_adsorption_at_10_Pa_eV": {"rev-vdW-DF2": [-1.57, -1.32, -1.08], "r²SCAN+rVV10": [-1.47, -1.22, -0.97], "optB88-vdW": [-1.65, -1.4, -1.15], "RPBE": [-0.86, -0.61, -0.36]}, "log10_rate_constant_per_s": {"rev-vdW-DF2": [-12.6, -7.5, -4.0], "r²SCAN+rVV10": [-11.5, -6.6, -3.2], "optB88-vdW": [-13.4, -8.2, -4.5], "RPBE": [-5.0, -1.3, 1.4], "range": [8.4, 6.9, 5.9], "range_without_RPBE": [1.9, 1.6, 1.3]}}, "in_rev-vdW-DF2": {"bonded": "O to 1 Si; O to 1 Mo", "bonds_to_the_slab_Å": {"O1–Si(s)": [1.76], "O2–Mo(s)": [1.98]}, "own_bonds_Å": {"O1–O2": 1.45}, "bader_charge_e": -1.25, "bader_charges_e": {"O1": -0.75, "O2": -0.51}, "work_function_eV": {"clean": 4.45, "with_it": 4.82}, "d_band_centre_of_the_bonded_atoms_when_clean_eV": -0.11, "largest_move_of_a_slab_atom_Å": 0.21, "wavenumbers_cm-1": "135 221 246 457 526 716", "poses_and_their_eV_above_it_on_the_structures_mesh": [["O to 1 Si; O to 1 Mo", 0.0], ["O to 1 Mo; O to 1 Si", 0.0]], "structure_Å": "O1 0.00 0.00 1.85; O2 0.91 1.13 1.83; Si(s) -0.27 -0.34 0.14; Mo(s) 1.49 1.79 0.05"}, "doubts": ["Some of these results are doubtful; see the notes after them."], "notes_on_the_results": {"doubts": ["In DFT 2 of its 4 starts didn't stay whole, and the lowest of those became 2 O*, so this minimum may be a high and short-lived one, whose energy is no guide to how strongly the face binds it."]}, "run_times": ["a search for a fragment's poses with the learned potential PET-MAD (86 atoms): 378 s on 16 vCPUs (Intel Xeon).", "relaxations with a learned potential, and not DFT (86 atoms): 6 s on one shared H100.", "rev-vdW-DF2 relaxation of a slab, 5 runs (84 to 86 atoms): 23 to 202 s each on 16 vCPUs (AMD EPYC, Intel Xeon).", "rev-vdW-DF2 single point on a slab, with a search for lower electronic states, 3 runs (84 to 86 atoms): 35 to 324 s each on 16 vCPUs (AMD EPYC, Intel Xeon).", "r²SCAN+rVV10 single point on a slab, with a search for lower electronic states, 2 runs (84 to 86 atoms): 139 to 251 s each on 16 vCPUs (Intel Xeon).", "optB88-vdW single point on a slab, with a search for lower electronic states, 2 runs (84 to 86 atoms): 63 to 242 s each on 16 vCPUs (Intel Xeon).", "RPBE single point on a slab, with a search for lower electronic states, 2 runs (84 to 86 atoms): 92 to 101 s each on 16 vCPUs (Intel Xeon).", "rev-vdW-DF2 force constants of an adsorbate by finite differences in the DFT code (86 atoms): 241 s on 16 vCPUs (Intel Xeon)."]}